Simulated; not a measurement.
{"formula": "Ba4Ir3O10", "space_group": "Cmce", "property": "surface energy and work function", "of": {"face": "(0 1 0)", "termination": "O, with Ba at 0.16 Å and Ir at 1.96 Å beneath it as cut"}, "method": {"name": "r²SCAN on a slab", "program": "dft", "known_error": "In our r²SCAN tests on four faces of Fe and Ni, work functions were 0.25 to 1.0 eV too low, and Fe's mean surface energy matched measurement; other magnets' are untested."}, "notes": ["The slab was started in the crystal's magnetic order, and no other was tried at the face.", "The surface stress is rough: in our test on one face of a metal, it went from 0.8 to 1.9 N/m with the mesh and the thickness.", "The cut isn't flat, but goes round some atoms.", "The cut breaks 20.9 Ba–O (2.56 to 2.97 Å) bonds per nm², for the two new faces together.", "The slab is bare and stoichiometric. A learned potential (PET-OMat) chose its cut and starting positions, from which r²SCAN relaxed it, with its middle held. A reconstruction may have been missed, and no other thickness was tried.", "The values leave out spin–orbit coupling.", "The remaining notes are on the crystal's structure and ground state.", "Without a U, r²SCAN can turn an insulating oxide or halide with moments into a metal.", "r²SCAN can give a metal moments that are too large, or that the real one lacks, and can choose the wrong order."], "caution": "The crystal's structure or ground state is in some doubt; see the notes after the results.", "values": {"surface_energy_J_per_m2": 0.71, "work_function_eV": 2.6, "tensile_surface_stress_averaged_over_directions_N_per_m": 0.9, "outer_atoms_move_out_from_slab_middle_A": {"O": -0.03}}, "structure": {"cell": {"a": 5.775, "b": 13.263, "c": 13.262}, "sites": [["Ba", "8f", 0, 0.0393, 0.3606], ["Ba", "8f", 0, 0.2425, 0.1196], ["Ir", "4a", 0, 0, 0], ["Ir", "8f", 0, 0.121, 0.8514], ["O", "8e", 0.25, 0.3925, 0.25], ["O", "8f", 0, 0.0392, 0.1484], ["O", "8f", 0, 0.2309, 0.3391], ["O", "16g", 0.2292, 0.1125, 0.9671]], "relaxed_in": "r²SCAN", "starting_structure": "a measured one from the Crystallography Open Database", "slab": {"atoms": 68, "thickness_A": 13.3, "surface_cell": {"a": 5.78, "b": 13.26, "gamma": 90.0}}}, "ground_state": {"method": "r²SCAN", "program": "dft", "energy_above_hull_meV_per_atom": 0, "magnetic_order": "ferromagnetic", "kind_of_order_is_decided_in_this_method": false}, "notes_on_the_results": {"notes": ["The remaining notes are on the crystal's structure and ground state.", "The magnetic order is undecided, since the lowest states are too close to rank with confidence.", "Spin–orbit coupling takes the ground state's density of states at the Fermi level from 0.07 to 0.32 per eV per atom.", "Spin–orbit coupling takes the ground state's largest spin moment from 0.21 to 0.11 μB."]}, "run_times": {"this_property": ["The learned potential PET-OMat, first guess at the structure, which DFT may not use (34 atoms): 9 s on 4 vCPUs (AMD EPYC).", "The learned potential PET-OMat, screening and relaxations of candidate slabs, 4 runs: from 2.0 min (at most 96 atoms, 1 face) to 12 min (at most 200 atoms, 12 faces) on 16 vCPUs, summing to 20 min.", "r²SCAN relaxation in a fixed cell, 3 runs (spin-polarised, cell with vacuum): from 14 min (68 atoms, 21 k-points, 5 steps) to 60 min (68 atoms, 21 k-points, 10 steps) on 16 vCPUs (AMD EPYC), summing to 87 min.", "r²SCAN relaxation in a fixed cell (68 atoms, 21 k-points, spin-polarised, cell with vacuum, 22 steps): 6.2 h on 32 vCPUs (AMD EPYC).", "r²SCAN single point, 5 runs (spin-polarised): from 5.3 min (34 atoms, 500 k-points) to 30 min (34 atoms, 440 k-points) on 16 vCPUs, summing to 68 min.", "r²SCAN single point, 2 runs (68 atoms, 40 k-points, spin-polarised, cell with vacuum): 17 to 20 min each on 32 vCPUs (AMD EPYC).", "r²SCAN single point with band energies (34 atoms, 80 k-points, bands at 29 k-points, spin-polarised, cell with vacuum): 6.1 min on 16 vCPUs (AMD EPYC).", "r²SCAN relaxation in a fixed cell, with its SCF unconverged (68 atoms, 21 k-points, spin-polarised, cell with vacuum, 13 steps): 3.6 h on 16 vCPUs (AMD EPYC).", "Together these used 326 vCPU-hours.", "These runs were for 4 cuts of its faces together."]}}